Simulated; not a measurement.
{"step": "H in the O vacancy → the vacancy + H on a nearby anion, in a cell of charge +1", "site": "a vacancy of O", "place": "1.2 Å into the amorphous In₃GaZn₂O₈ from interface 1, amorphous In₃GaZn₂O₈ under amorphous HfO₂", "stack": "amorphous HfO₂ on amorphous In₃GaZn₂O₈", "series": ["the reactions of one O vacancy (at O213, a vacancy of O) in a stack of amorphous HfO₂ on amorphous In₃GaZn₂O₈, by the reagent", "the step H in the O vacancy → the vacancy + H on a nearby anion, in a cell of charge +1, at the O vacancy of amorphous In₃GaZn₂O₈ in a stack of amorphous HfO₂ on amorphous In₃GaZn₂O₈, by its depth at interface 1, amorphous In₃GaZn₂O₈ under amorphous HfO₂", "H in the O vacancy → the vacancy + H on a nearby anion, in a cell of charge +1, at the vacancy that O213 leaves in a stack of amorphous HfO₂ on amorphous InGa₃Zn₂O₈, and in stacks made from the same glass, by the channel's share of In among In and Ga"], "model": "The clean cell has 260 atoms and is 11.0 × 11.0 Å in the plane. It repeats 14 Å of amorphous In₃GaZn₂O₈ and 12 Å of amorphous HfO₂, with no vacuum. The periodic stack has 14 Å of amorphous In₃GaZn₂O₈ and 12 Å of amorphous HfO₂, with two abrupt interfaces and no hydrogen. Both glasses were melted and quenched together, with walls to keep their cations from mixing, on the learned potential NEP89, and then annealed on the learned potential PET-MAD, while a restraint kept the layers from polarising along the normal. This one was chosen from 8 that r²SCAN relaxed, by their energies, gaps, built-in fields and odd coordinations. It was quenched as InGaZnO₄, and In then replaced half of the Ga, evenly in depth and on the sites with more neighbours. r²SCAN aged it by keeping whichever of 812 local disturbances lowered it, and relaxed its atoms and its period at a fixed area. The glass rearranged on that replacement, with atoms moving by up to 2.3 Å, so a site may have other neighbours than in the InGaZnO₄ stack. The disorder of so small a cell leaves a built-in field of about 0.4 V/nm in the amorphous In₃GaZn₂O₈, in r²SCAN. It is one model of many possible local structures.", "method": "Plane-wave PAW DFT in our DFT code, with waves that fade out about a cutoff of 510 eV and end at 561, the one k-point (¼, ¼, ¼) and 0.01 eV of Gaussian smearing. A model of springs sketched routes for this step, with its possible partners and the sides from which they meet. A learned potential followed those, and proposed 4 routes. The meta-GGA r²SCAN took a single point at each one's top, and relaxed the ends of each, with all atoms free in a fixed lattice. It ran a climbing-image nudged elastic band of five inner images on 1 of them. The screened hybrid HSE06 then relaxed that route's ends and band again. The values in the double range-separated hybrid HISS are single points on HSE06's structures. A charge's periodic images are removed by this study's own solution of Komsa and Pasquarello's model for layered dielectrics. A band edge is the bulk's in the same functional, lined up by the potential in its layer. Every functional's start, top and end were solved with a search for lower electronic states. This is one step at one site of one model, and another mechanism can be lower. The energies have no vibrations, tunnelling or temperature.", "known_errors": "Against 10 measured activation energies of H₂'s reaction with dangling bonds and of the H's loss, with zero-point terms, HSE06 was 0.35 eV off on average (16% of their size). That missed our marks, but beat predicting no change between like cases. The others' mean misses were: HISS 0.36 eV (17%), r²SCAN 0.39 eV (18%). At the Si and Ge of a channel, its barriers counted from H₂ in the gas were on average 0.33 eV too low (21%), and its energies to free an H atom 0.48 eV too high (18%). Some of the measured barriers count from H₂ dissolved in the oxide, which could move that first error by 0.1 eV (6%) either way. Those are all in Si, SiGe, SiC or SiO₂, and no other material's, passivant's or step's energy was checked. In 162 cases drawn at random, a wider search from another seed found a top over 0.1 eV lower in r²SCAN for 11, by up to 1.05 eV (65% of its barrier). In 124 cases, VASP's r²SCAN barrier on the same structures differed by 0.01 eV on average (0.9%).", "notes": ["In r²SCAN another route's end, with the products placed otherwise, lies 0.71 eV under this one's, so the barrier from there is that much higher."], "conventions": "The reaction energy is the end's less the start's. Each is this route's own local minimum, with the reactants or the products side by side, and their lowest form can lie well under it. Atoms keep their numbers in the clean stack, but for added ones and the site's own H, which follow those, and z runs across the layers. Each near atom is given in one periodic image, so a bond may cross the cell's edge. An IAO charge is an atom's charge in our DFT code's intrinsic atomic orbitals. This thin cell's gap is wider than the bulk's, so it can hold a carrier on atoms that it would leave in a thick layer.", "bonds_in_HSE06": {"broken": ["In33–H261"], "formed": ["O251–H261"]}, "barrier_eV": {"HSE06": 0.88, "HISS": 1.08, "r²SCAN": 0.84}, "reverse_barrier_eV": {"HSE06": 0.76, "HISS": 0.78, "r²SCAN": 0.65}, "reaction_energy_eV": {"HSE06": 0.13, "HISS": 0.3, "r²SCAN": 0.19}, "agreement_of_the_functionals": {"spread_of_the_barrier": "0.24 eV, or 27% of HSE06's barrier", "all_give_the_reaction_energy_one_sign": true}, "paths": {"HSE06": {"distance_along_it_angstrom": [0.0, 0.42, 0.83, 1.29, 1.59, 1.95, 2.21], "uncorrected_energy_eV": [0.0, 0.11, 0.43, 0.89, 0.44, 0.15, 0.13], "lengths_angstrom": {"In21–H261": [2.26, 2.21, 2.24, 2.31, 2.4, 2.43, 2.42], "In33–H261": [1.78, 1.78, 1.78, 1.92, 2.11, 2.32, 2.39], "O251–H261": [2.7, 2.4, 2.0, 1.44, 1.06, 0.98, 0.98]}}, "r²SCAN": {"distance_along_it_angstrom": [0.0, 0.42, 0.83, 1.28, 1.58, 1.91, 2.16], "uncorrected_energy_eV": [0.0, 0.1, 0.42, 0.84, 0.47, 0.22, 0.19], "lengths_angstrom": {"In21–H261": [2.16, 2.13, 2.16, 2.27, 2.37, 2.41, 2.41], "In33–H261": [1.8, 1.79, 1.8, 1.93, 2.1, 2.3, 2.38], "O251–H261": [2.69, 2.41, 2.0, 1.45, 1.08, 1.0, 0.99]}}}, "hydrogen's_vibrations_in_r²SCAN": {"moving_atoms_with_all_others_held": ["H261"], "harmonic_modes_per_cm": {"start": [622, 730, 1457], "top": ["1140i", 917, 1133], "end": [704, 957, 3125]}, "zero_point_energy_to_add_eV": {"barrier": {"H": -0.047, "D": -0.033}, "reverse_barrier": {"H": -0.17, "D": -0.12}, "reaction_energy": {"H": 0.123, "D": 0.087}}}, "rates": {"about": "Estimates as (kT/h) exp(−barrier/kT), with any zero-point term above, and with no entropy or tunnelling. They are for atoms that already lie as at that end, so the supply of a reactant isn't in them. A barrier under 0.15 eV has none, nor has a path with no top between its ends, or an end that is held or that lies over a dip. The isotope ratio is from the harmonic partition functions of the modes above. An error of 0.1 eV is a factor of 18 at 125 °C, and of 6 at 400 °C.", "forward at 125 °C": {"log10_per_second": {"HSE06": 2.4, "HISS": -0.2, "r²SCAN": 2.9}, "spread_in_decades": 3.1, "rate_over_that_with_D_for_every_moving_H": 1.7}, "forward at 400 °C": {"log10_per_second": {"HSE06": 6.9, "HISS": 5.4, "r²SCAN": 7.2}, "spread_in_decades": 1.8, "rate_over_that_with_D_for_every_moving_H": 1.5}, "reverse at 125 °C": {"log10_per_second": {"HSE06": 5.5, "HISS": 5.2, "r²SCAN": 6.8}, "spread_in_decades": 1.6, "rate_over_that_with_D_for_every_moving_H": 4.5}, "reverse at 400 °C": {"log10_per_second": {"HSE06": 8.7, "HISS": 8.6, "r²SCAN": 9.6}, "spread_in_decades": 1.0, "rate_over_that_with_D_for_every_moving_H": 2.5}}, "electrons_in_HSE06": {"gap of amorphous In₃GaZn₂O₈, eV": 2.26, "start": {"iao_charges": {"H261": -0.2, "In33": 1.03, "In21": 1.18, "Hf161": 1.58, "O251": -0.84}, "localised orbitals over the valence edge of amorphous In₃GaZn₂O₈": [{"eV": 3.76, "spin": "both", "filling": 0.0, "largest_shares": {"In21": 0.12, "H261": 0.08, "In33": 0.04, "O85": 0.04}}]}, "top": {"iao_charges": {"H261": 0.09, "In33": 0.8, "In21": 1.11, "Hf161": 1.57, "O251": -0.8}, "localised orbitals over the valence edge of amorphous In₃GaZn₂O₈": [{"eV": 0.27, "spin": "both", "filling": 1.0, "largest_shares": {"H261": 0.22, "O251": 0.19, "In33": 0.12, "O197": 0.06}}, {"eV": 3.76, "spin": "both", "filling": 0.0, "largest_shares": {"In21": 0.17, "O85": 0.05, "O82": 0.05, "H261": 0.04}}]}, "end": {"iao_charges": {"H261": 0.33, "In33": 0.65, "In21": 0.95, "Hf161": 1.57, "O251": -0.72}, "localised orbitals over the valence edge of amorphous In₃GaZn₂O₈": [{"eV": 0.67, "spin": "both", "filling": 1.0, "largest_shares": {"In33": 0.23, "H261": 0.11, "In21": 0.1, "O82": 0.08}}, {"eV": 3.64, "spin": "both", "filling": 0.0, "largest_shares": {"In21": 0.16, "In33": 0.1, "O85": 0.05, "Hf161": 0.04}}]}}, "ends_in_HSE06": {"start": [{"atom": "H261", "bonds_angstrom": {"In33": 1.785}}, {"atom": "In33", "bonds_angstrom": {"H261": 1.785, "O209": 2.069, "O79": 2.119, "O114": 2.195, "O197": 2.215}}, {"atom": "In21", "bonds_angstrom": {"O85": 1.987, "O227": 2.058, "O82": 2.088, "O237": 2.101}, "bond_angles_degrees": [82.6, 84.5, 92.5, 98.3, 104.1, 172.5]}, {"atom": "Hf161", "bonds_angstrom": {"O210": 1.986, "O76": 2.012, "O72": 2.033, "O229": 2.121, "O104": 2.169}}, {"atom": "O251", "bonds_angstrom": {"Ga19": 1.867, "In26": 2.086, "In29": 2.226}, "bond_angles_degrees": [96.5, 99.2, 134.7]}], "end": [{"atom": "H261", "bonds_angstrom": {"O251": 0.978}}, {"atom": "In33", "bonds_angstrom": {"O79": 2.156, "O209": 2.162, "O114": 2.21, "O197": 2.376}, "bond_angles_degrees": [73.1, 74.5, 77.4, 78.7, 93.9, 138.2]}, {"atom": "In21", "bonds_angstrom": {"O85": 2.037, "O227": 2.109, "O237": 2.133, "O82": 2.152}, "bond_angles_degrees": [81.8, 82.0, 89.0, 93.9, 95.8, 175.2]}, {"atom": "Hf161", "bonds_angstrom": {"O210": 1.986, "O76": 2.022, "O72": 2.027, "O229": 2.109, "O104": 2.182}}, {"atom": "O251", "bonds_angstrom": {"H261": 0.978, "Ga19": 1.949, "In26": 2.169, "In29": 2.437}, "bond_angles_degrees": [94.8, 96.4, 102.7, 106.7, 109.0, 139.1]}]}, "near_atoms_in_HSE06_angstrom": {"start": {"H261": [0.61, 0.68, 0.75], "O251": [-0.97, -0.86, -0.82], "In33": [0.91, 1.56, -0.77], "In21": [1.65, -1.31, 1.06], "Ga19": [-2.49, 0.17, -0.48], "O197": [1.42, 0.04, -2.3], "O227": [1.54, -2.34, -0.72], "O76": [-2.41, -0.02, 1.66], "O85": [0.15, -2.04, 2.14], "O104": [-2.21, 1.95, 0.2], "In29": [-0.61, -0.28, -2.94], "Hf161": [-1.47, 1.66, 2.21], "O209": [-0.36, 2.2, -2.28], "In26": [-0.6, -2.9, -1.07], "Zn41": [-1.74, -1.85, 1.93], "O82": [3.19, -0.31, 0.07], "O72": [0.37, 1.53, 3.07], "O121": [-2.65, 0.4, -2.42], "O114": [0.87, 3.69, -0.27], "O79": [2.79, 2.2, -1.52], "O191": [-2.15, -3.21, 0.53], "Zn60": [2.18, 1.82, 2.72], "O211": [-0.1, -2.4, -3.28], "O250": [-4.06, -0.85, -0.43], "O259": [3.19, 2.54, 1.12], "O237": [3.18, -2.54, 1.79]}, "top, those over 0.1 Å from the start": {"H261": [0.0, 0.0, 0.0], "O251": [-0.94, -0.84, -0.69], "In33": [0.93, 1.54, -0.66]}, "end, those over 0.1 Å from the start": {"H261": [-0.33, -0.5, -0.2], "O251": [-1.06, -0.91, -0.71], "In33": [0.95, 1.49, -0.56], "In21": [1.64, -1.16, 1.05], "Ga19": [-2.61, 0.25, -0.47], "In29": [-0.56, -0.21, -2.99], "O209": [-0.31, 2.12, -2.2], "In26": [-0.61, -3.0, -1.06], "O82": [3.31, -0.35, -0.04]}}, "run_times": ["r²SCAN relaxation in our DFT code (260 atoms): 135 s on 16 vCPUs (AMD EPYC).", "r²SCAN single point with a search for lower states in our DFT code, 4 runs (260 atoms): 209 to 484 s each on 32 vCPUs (AMD EPYC, Intel Xeon).", "sketches of the reaction's routes from a model of springs: 4 s on 2 vCPUs (AMD EPYC).", "searches for saddles and their ends with a learned potential, and not DFT (260 atoms): 58 s on one shared H100.", "r²SCAN single point in our DFT code, 4 runs (260 atoms): 101 to 127 s each on 16 vCPUs (AMD EPYC).", "r²SCAN relaxation of a reaction's end in our DFT code, 8 runs (260 atoms): 177 to 467 s each on 16 vCPUs (AMD EPYC, Intel Xeon).", "r²SCAN elastic band in our DFT code (260 atoms): 649 s on 32 vCPUs (AMD EPYC).", "HSE06 relaxation in our DFT code (260 atoms): 35 s on one H200.", "HSE06 single point with a search for lower states in our DFT code (260 atoms): 1,199 s on 32 vCPUs (AMD EPYC).", "HSE06 relaxation of a reaction's end in our DFT code, 2 runs (260 atoms): 19 to 21 s each on one H100.", "HSE06 elastic band in our DFT code (260 atoms): 108 s on one H100.", "HSE06 single point with a search for lower states in our DFT code, 2 runs (260 atoms): 60 to 63 s each on one H200.", "HSE06 single point with a search for lower states in our DFT code (260 atoms): 65 s on one H100.", "HISS single point with a search for lower states in our DFT code, 3 runs (260 atoms): 86 to 95 s each on one H200.", "HISS single point with a search for lower states in our DFT code (260 atoms): 1,479 s on 32 vCPUs (AMD EPYC).", "r²SCAN displacements of hydrogen in our DFT code, 3 runs (260 atoms): 304 to 378 s each on 16 vCPUs (AMD EPYC, Intel Xeon)."]}